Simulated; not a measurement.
{"formula": "K2HgO2", "space_group": "I4/mmm", "property": "phonon spectrum", "method": {"name": "harmonic phonons by finite displacements in r²SCAN", "program": "The DFT code for the forces and phonopy 4.13 for the interpolation, with our own scripts for the force constants and sums", "known_error": "In our tests of r²SCAN on insulators without moments, the highest optical frequency at Γ, without any longitudinal shift, was typically 1.3% from the measured one (91 crystals) and the entropy at 298 K 1.2% (62), with nine in ten within about 6 and 4%, but one soft polar mode was 30% too low."}, "notes": ["The force constants are from frozen waves at 10 distinct wavevectors, on a superlattice that is at least 11 Å across.", "The LO–TO splitting is from Born charges and ε∞ found by perturbation theory with r²SCAN.", "The optical frequencies at Γ are without the shift of the longitudinal modes.", "The sums over the modes are given whether or not the crystal survives to each temperature, and leave out anharmonicity and thermal expansion.", "An instability between the calculated wavevectors could be missed, as could a weak one to a uniform strain.", "The Debye temperature is that of a Debye spectrum with the same mean frequency, and can lie far from the usual one, which rests on the sound waves.", "The dispersion's lines are in the reciprocal axes of the conventional cell, and run from Γ up to the wave that doubles the primitive cell. A point with * is interpolated, which is least sure for the lowest branches, and can make a real mode imaginary. At ζ = 0 the longitudinal modes have their shift for that direction.", "Wavevectors q are in the reciprocal axes of the conventional cell.", "The values leave out spin–orbit coupling.", "The remaining notes are on the crystal's structure and ground state.", "The gap in r²SCAN is typically 20 to 30% too narrow, by our tests."], "structure": {"cell": {"a": 3.899, "c": 13.957}, "sites": [["K", "4e", 0, 0, 0.3301], ["Hg", "2a", 0, 0, 0], ["O", "4e", 0, 0, 0.141]], "relaxed_in": "r²SCAN", "starting_structure": "a measured one from the Crystallography Open Database"}, "values": {"has_imaginary_modes": false, "highest_frequency_cm-1": 696, "optical_frequencies_at_gamma_cm-1": [81, 81, 100, 100, 146, 157, 180, 180, 236, 236, 617, 621], "highest_longitudinal_frequency_at_gamma_cm-1": 696, "frequencies_at_zone_boundary_cm-1": {"q = (0, 0, 1)": [36, 36, 42, 42, 81, 119, 119, 155, 159, 176, 176, 237, 237, 631, 687], "q = (1/2, 1/2, 0)": [47, 54, 56, 117, 127, 132, 133, 163, 165, 200, 203, 257, 259, 602, 618], "q = (1/2, 0, 1/2)": [47, 55, 69, 115, 115, 121, 123, 158, 169, 173, 234, 249, 290, 609, 623]}, "dispersion_cm-1": {"(ζ, 0, 0)": {"ζ = 0": [0, 0, 0, 81, 81, 100, 111, 146, 157, 180, 180, 236, 307, 617, 621], "ζ = 1/4*": [30, 40, 49, 100, 103, 121, 127, 151, 156, 173, 209, 234, 304, 615, 615], "ζ = 1/2": [55, 56, 59, 115, 115, 120, 125, 158, 167, 177, 234, 246, 292, 609, 623], "ζ = 3/4*": [47, 53, 73, 76, 107, 120, 126, 144, 160, 170, 226, 237, 265, 613, 657], "ζ = 1": [36, 36, 42, 42, 81, 119, 119, 155, 159, 176, 176, 237, 237, 631, 687]}, "(ζ, ζ, 0)": {"ζ = 0": [0, 0, 0, 81, 81, 100, 111, 146, 157, 180, 180, 236, 307, 617, 621], "ζ = 1/8*": [19, 23, 43, 99, 104, 106, 119, 143, 155, 183, 191, 239, 302, 616, 618], "ζ = 1/4": [38, 38, 57, 114, 114, 132, 133, 150, 159, 190, 206, 247, 286, 611, 614], "ζ = 3/8*": [45, 50, 57, 115, 123, 132, 144, 155, 167, 199, 205, 254, 267, 605, 616], "ζ = 1/2": [47, 54, 56, 117, 127, 132, 133, 163, 165, 200, 203, 257, 259, 602, 618]}, "(0, 0, ζ)": {"ζ = 0": [0, 0, 0, 81, 81, 100, 100, 157, 180, 180, 180, 236, 236, 621, 696], "ζ = 1/4*": [9, 9, 27, 75, 75, 105, 105, 157, 178, 180, 180, 236, 236, 623, 695], "ζ = 1/2": [18, 18, 53, 63, 63, 112, 112, 156, 171, 178, 178, 236, 236, 626, 692], "ζ = 3/4*": [28, 28, 51, 51, 72, 117, 117, 155, 163, 177, 177, 236, 236, 629, 689], "ζ = 1": [36, 36, 42, 42, 81, 119, 119, 155, 159, 176, 176, 237, 237, 631, 687]}}, "density_of_states": {"bin_width_cm-1": 40, "percent_of_modes": [3, 18, 14, 18, 14, 8, 8, 3, 0, 0, 0, 0, 0, 0, 0, 12, 1, 0]}, "mean_frequency_cm-1": 207, "mean_frequency_by_element_cm-1": {"K": 134, "Hg": 86, "O": 340}, "debye_temperature_of_the_mean_frequency_K": 396, "widest_gap_cm-1": 295, "branch_groups": [{"branches": 13, "range_cm-1": [0, 307], "kinetic_energy_percent": {"K": 46, "O": 32, "Hg": 22}}, {"branches": 2, "range_cm-1": [602, 696], "kinetic_energy_percent": {"O": 94}}], "zero_point_energy_meV_per_atom": 38.4, "vibrational_free_energy_meV_per_atom": {"50 K": 38, "100 K": 33, "200 K": 12, "298 K": -18, "600 K": -153, "1000 K": -390}, "vibrational_entropy_J_per_K_mol_atoms": {"50 K": 5.1, "100 K": 13.2, "200 K": 25.6, "298 K": 34.1, "600 K": 50.4, "1000 K": 62.9}, "isochoric_heat_capacity_J_per_K_mol_atoms": {"50 K": 8.2, "100 K": 15.2, "200 K": 20.3, "298 K": 22.3, "600 K": 24.1, "1000 K": 24.6}, "isochoric_specific_heat_at_298_K_J_per_g_K": 0.358, "mean_on_site_force_constant_N_per_m": {"K": 44, "Hg": 253, "O": 145}, "rms_displacement_along_one_axis_at_298_K_Å": {"K": 0.129, "Hg": 0.122, "O": 0.134}, "rms_displacement_along_one_axis_at_0_K_Å": {"K": 0.06, "Hg": 0.039, "O": 0.068}, "rms_displacement_by_axis_at_298_K_Å": {"K": {"c": 0.128, "perpendicular to c": 0.13}, "Hg": {"c": 0.113, "perpendicular to c": 0.126}, "O": {"c": 0.117, "perpendicular to c": 0.141}}}, "ground_state": {"method": "r²SCAN", "program": "dft", "energy_above_hull_meV_per_atom": 0, "magnetic_order": "none"}, "notes_on_the_results": {"notes": ["The zone's boundary is listed only where a wave doubles the cell. The softest mode there has 81% of its kinetic energy on Hg and 11% on K, and moves the atoms mostly perpendicular to c. Hg moves furthest."]}, "run_times": {"this_property": ["r²SCAN single point, 19 runs: from 8 s (5 atoms, 256 k-points) to 39 s (10 atoms, 128 k-points) on 4 vCPUs (AMD EPYC), summing to 8.2 min.", "r²SCAN single point, 19 runs (20 atoms, 64 k-points): 11 to 21 s each on 16 vCPUs (AMD EPYC), summing to 5.5 min.", "r²SCAN DFPT permittivity and Born charges with their ground state (5 atoms, 147 k-points, further k-points of its own for the field's response): 24 s on 4 vCPUs (AMD EPYC).", "phonopy, phonon spectrum and thermal properties from given force constants (5 atoms): 2 s on 4 vCPUs (Intel Xeon).", "phonopy, phonon density of states from given force constants (5 atoms): 2 s on 4 vCPUs (Intel Xeon).", "phonopy, phonon dispersion from given force constants (5 atoms): 1 s on 4 vCPUs (Intel Xeon).", "Together these used 2.0 vCPU-hours."]}}